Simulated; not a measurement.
{"formula": "BaCaBi", "space_group": "I4/mmm", "property": "plasma frequency and Fermi velocity", "method": {"name": "r²SCAN+rVV10", "program": "The DFT code and BoltzTraP2 26.3.1", "known_error": "In our tests on 28 metals, its plasma frequencies missed the measured ones by 13% in the median and were mostly too high, most of all in the magnets Fe and FeSn, at 1.7 and 2.6 times the measured."}, "notes": ["BoltzTraP2 interpolated the bands from 244 irreducible k-points. The sums over the Fermi surface are at 300 K, without spin–orbit coupling. The plasma frequency is Drude's, unscreened. All electrons are taken to have one mean free path λ, which isn't calculated. Correlations that make electrons heavier are left out."], "caution": "Some of these results are doubtful; see the notes after them.", "structure": {"cell": {"a": 5.055, "c": 18.249}, "sites": [["Ba", "4e", 0, 0, 0.1731], ["Ca", "4c", 0, 0.5, 0], ["Bi", "4e", 0, 0, 0.3741]], "relaxed_in": "r²SCAN+rVV10", "starting_structure": "a calculated one from the Open Quantum Materials Database"}, "values": {"plasma_frequency_eV": 0.6, "rms_fermi_velocity_1e5_m_per_s": 2.01, "resistivity_times_mean_free_path_1e-16_ohm_m2": 367, "lowest_plasma_frequency_eV": 0.31, "highest_plasma_frequency_eV": 0.7, "resistivity_times_mean_free_path_along_best_axis_1e-16_ohm_m2": 301, "resistivity_times_mean_free_path_along_worst_axis_1e-16_ohm_m2": 650}, "ground_state": {"method": "r²SCAN+rVV10", "program": "dft", "energy_above_hull_meV_per_atom": 0, "magnetic_order": "none"}, "notes_on_the_results": {"notes": ["The plasma frequency is 0.70 eV in the ab plane and 0.31 along c, with a root mean square of 0.60. On their own k-mesh, these sums have 0.13 states per eV and atom at the Fermi level.", "The resistivity times λ is 301 × 10⁻¹⁶ Ω m² in the ab plane and 650 along c, with a harmonic mean of 367.", "In this method it has few carriers, whose number rests on a slight overlap of the bands, so these figures are only rough.", "The remaining notes are on the crystal's structure and ground state.", "The ground state's bands, in r²SCAN+rVV10, touch or overlap only slightly, and that functional can close a real gap."]}, "run_times": {"this_property": ["r²SCAN+rVV10 single point with band energies (6 atoms, 243 k-points, bands at 46 k-points): 17 s on 4 vCPUs (AMD EPYC).", "r²SCAN+rVV10 single point with band energies, 4 runs (6 atoms, 243 k-points): from 9 s (bands at 244 k-points) to 12 s (bands at 320 k-points) on 16 vCPUs (AMD EPYC), summing to 43 s.", "BoltzTraP2, band interpolation and Boltzmann transport, 3 runs (6 atoms, 3 bands): from 2 s (46 irreducible k-points) to 2 s (244 irreducible k-points) on 4 vCPUs (Intel Xeon), summing to 6 s.", "Together these used 13 vCPU-minutes."]}}